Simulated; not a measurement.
{"series": "Core levels after adsorption of BuSH on the bare (100) faces of cubic nitrides and carbides", "what_changes": "the compound", "about": "These values are gathered from the members' own records, and the series may have further members that aren't given here. A pair of members is compared in the methods that have both. The methods disagree on it if two put it in opposite orders, each by more than any stated margin, and it's otherwise too close to tell if one is within that margin. Signs are counted likewise. A percentage is null where the mean size is within the margin. Agreement between methods doesn't show that they're right.", "quantities": [{"quantity": "S 2p3/2 binding energy from the Fermi level, in eV", "methods_and_checks": ["Plane-wave PAW DFT in VASP 6.6.1, as the difference of total energies with and without a core hole, corrected on a surface for the hole's periodic images. Each functional takes the same structure, which r²SCAN+rVV10 in our DFT code relaxed, mostly from a learned potential's proposal. Each element's binding energies are tied to one measured line, so the functionals' agreement on their size shows little, and it's their changes between members that test them. The runs have a frozen core, and on our test molecules r²SCAN's 2p shifts of Al, Si, P and S were on average 6 to 7% larger than all-electron PySCF's, by up to 0.6 eV, and some metals' were off by as large a share or more. A small shift whose initial- and final-state parts nearly cancel can be off by a larger one. A member with unlike atoms of an element gives the sort that its note names. Unless the quantity names an element, that atom can be of another element from one member to the next, as the one that binds comes first. Outside metals each face has its own zero, its vacuum level, so a change of binding energy between faces includes that of their potentials, and spectra wouldn't show it as it stands. Members can differ in their site and coverage, and their own records have the known errors."], "members": [{"member": "bare TiN(100)", "note": "2p3/2 of S in BuSH, bonded to H and C, and to Ti of the surface; its sort is unchecked against measurements", "r²SCAN": 164.39, "RPBE": 164.28, "PBEsol": 164.31}, {"member": "bare cubic TaN(100), distorted", "note": "2p3/2 of S in BuSH, bonded to H and C, and to Ta of the surface; its own record has a doubt; its sort is unchecked against measurements. Here the slab is probably too thin or too distorted, so Ta's lines may be off by 0.8 eV, which can be most of a shift, and others are less sure.", "r²SCAN": 164.49, "RPBE": 164.4, "PBEsol": 164.39}], "agreement": {"margin": 0.1, "all methods": {"on_each_member's_sign": {"agree": 2, "disagree": 0}, "on_each_pair's_order": {"agree": 0, "disagree": 0, "too_close_to_tell": 1}}, "RPBE against r²SCAN": {"on_each_member's_sign": {"agree": 2, "disagree": 0}, "on_each_pair's_order": {"agree": 0, "disagree": 0, "too_close_to_tell": 1}, "mean_difference": -0.1, "mean_absolute_difference_as_percent_of_the_mean_size": 0.1, "mean_absolute_difference_in_changes_between_members_as_percent_of_their_mean_size": 20.0}, "PBEsol against r²SCAN": {"on_each_member's_sign": {"agree": 2, "disagree": 0}, "on_each_pair's_order": {"agree": 0, "disagree": 0, "too_close_to_tell": 1}, "mean_difference": -0.09, "mean_absolute_difference_as_percent_of_the_mean_size": 0.1, "mean_absolute_difference_in_changes_between_members_as_percent_of_their_mean_size": 20.0}}}, {"quantity": "shift from free BuSH's S bonded to H and C, in eV", "methods_and_checks": ["Plane-wave PAW DFT in VASP 6.6.1, as the difference of total energies with and without a core hole, corrected on a surface for the hole's periodic images. Each functional takes the same structure, which r²SCAN+rVV10 in our DFT code relaxed, mostly from a learned potential's proposal. Each element's binding energies are tied to one measured line, so the functionals' agreement on their size shows little, and it's their changes between members that test them. The runs have a frozen core, and on our test molecules r²SCAN's 2p shifts of Al, Si, P and S were on average 6 to 7% larger than all-electron PySCF's, by up to 0.6 eV, and some metals' were off by as large a share or more. A small shift whose initial- and final-state parts nearly cancel can be off by a larger one. A member with unlike atoms of an element gives the sort that its note names. Unless the quantity names an element, that atom can be of another element from one member to the next, as the one that binds comes first. Outside metals each face has its own zero, its vacuum level, so a change of binding energy between faces includes that of their potentials, and spectra wouldn't show it as it stands. Members can differ in their site and coverage, and their own records have the known errors."], "members": [{"member": "bare TiN(100)", "note": "2p3/2 of S in BuSH, bonded to H and C, and to Ti of the surface; counted from free BuSH's S bonded to H and C; its sort is unchecked against measurements", "r²SCAN": -1.94, "RPBE": -2.11, "PBEsol": -1.87}, {"member": "bare cubic TaN(100), distorted", "note": "2p3/2 of S in BuSH, bonded to H and C, and to Ta of the surface; counted from free BuSH's S bonded to H and C; its own record has a doubt; its sort is unchecked against measurements. Here the slab is probably too thin or too distorted, so Ta's lines may be off by 0.8 eV, which can be most of a shift, and others are less sure.", "r²SCAN": -1.27, "RPBE": -1.44, "PBEsol": -1.21}], "agreement": {"margin": 0.1, "all methods": {"on_each_member's_sign": {"agree": 2, "disagree": 0}, "on_each_pair's_order": {"agree": 1, "disagree": 0}}, "RPBE against r²SCAN": {"on_each_member's_sign": {"agree": 2, "disagree": 0}, "on_each_pair's_order": {"agree": 1, "disagree": 0}, "mean_difference": -0.17, "mean_absolute_difference_as_percent_of_the_mean_size": 10.6, "mean_absolute_difference_in_changes_between_members_as_percent_of_their_mean_size": 0.0}, "PBEsol against r²SCAN": {"on_each_member's_sign": {"agree": 2, "disagree": 0}, "on_each_pair's_order": {"agree": 1, "disagree": 0}, "mean_difference": 0.065, "mean_absolute_difference_as_percent_of_the_mean_size": 4.0, "mean_absolute_difference_in_changes_between_members_as_percent_of_their_mean_size": 1.5}}}, {"quantity": "C 1s binding energy from the Fermi level, in eV", "methods_and_checks": ["Plane-wave PAW DFT in VASP 6.6.1, as the difference of total energies with and without a core hole, corrected on a surface for the hole's periodic images. Each functional takes the same structure, which r²SCAN+rVV10 in our DFT code relaxed, mostly from a learned potential's proposal. Each element's binding energies are tied to one measured line, so the functionals' agreement on their size shows little, and it's their changes between members that test them. The runs have a frozen core, and on our test molecules r²SCAN's 2p shifts of Al, Si, P and S were on average 6 to 7% larger than all-electron PySCF's, by up to 0.6 eV, and some metals' were off by as large a share or more. A small shift whose initial- and final-state parts nearly cancel can be off by a larger one. A member with unlike atoms of an element gives the sort that its note names. Unless the quantity names an element, that atom can be of another element from one member to the next, as the one that binds comes first. Outside metals each face has its own zero, its vacuum level, so a change of binding energy between faces includes that of their potentials, and spectra wouldn't show it as it stands. Members can differ in their site and coverage, and their own records have the known errors."], "members": [{"member": "bare TiN(100)", "note": "1s of C in BuSH, bonded to 2 H, C and S; its own record has a doubt; its sort is unchecked against measurements. With a hole in every cell the work function is under 2 eV, so the species probably draws too many electrons.", "r²SCAN": 286.51, "RPBE": 286.38, "PBEsol": 286.39}, {"member": "bare cubic TaN(100), distorted", "note": "1s of C in BuSH, bonded to 2 H, C and S; its own record has a doubt; its sort is unchecked against measurements. Here the slab is probably too thin or too distorted, so Ta's lines may be off by 0.8 eV, which can be most of a shift, and others are less sure.", "r²SCAN": 286.26, "RPBE": 286.13, "PBEsol": 286.1}], "agreement": {"margin": 0.1, "all methods": {"on_each_member's_sign": {"agree": 2, "disagree": 0}, "on_each_pair's_order": {"agree": 1, "disagree": 0}}, "RPBE against r²SCAN": {"on_each_member's_sign": {"agree": 2, "disagree": 0}, "on_each_pair's_order": {"agree": 1, "disagree": 0}, "mean_difference": -0.13, "mean_absolute_difference_as_percent_of_the_mean_size": 0.0, "mean_absolute_difference_in_changes_between_members_as_percent_of_their_mean_size": 0.0}, "PBEsol against r²SCAN": {"on_each_member's_sign": {"agree": 2, "disagree": 0}, "on_each_pair's_order": {"agree": 1, "disagree": 0}, "mean_difference": -0.14, "mean_absolute_difference_as_percent_of_the_mean_size": 0.0, "mean_absolute_difference_in_changes_between_members_as_percent_of_their_mean_size": 16.0}}}, {"quantity": "shift from free BuSH's C bonded to 2 H, C and S, in eV", "methods_and_checks": ["Plane-wave PAW DFT in VASP 6.6.1, as the difference of total energies with and without a core hole, corrected on a surface for the hole's periodic images. Each functional takes the same structure, which r²SCAN+rVV10 in our DFT code relaxed, mostly from a learned potential's proposal. Each element's binding energies are tied to one measured line, so the functionals' agreement on their size shows little, and it's their changes between members that test them. The runs have a frozen core, and on our test molecules r²SCAN's 2p shifts of Al, Si, P and S were on average 6 to 7% larger than all-electron PySCF's, by up to 0.6 eV, and some metals' were off by as large a share or more. A small shift whose initial- and final-state parts nearly cancel can be off by a larger one. A member with unlike atoms of an element gives the sort that its note names. Unless the quantity names an element, that atom can be of another element from one member to the next, as the one that binds comes first. Outside metals each face has its own zero, its vacuum level, so a change of binding energy between faces includes that of their potentials, and spectra wouldn't show it as it stands. Members can differ in their site and coverage, and their own records have the known errors."], "members": [{"member": "bare TiN(100)", "note": "1s of C in BuSH, bonded to 2 H, C and S; counted from free BuSH's C bonded to 2 H, C and S; its own record has a doubt; its sort is unchecked against measurements. With a hole in every cell the work function is under 2 eV, so the species probably draws too many electrons.", "r²SCAN": -2.07, "RPBE": -2.2, "PBEsol": -2.04}, {"member": "bare cubic TaN(100), distorted", "note": "1s of C in BuSH, bonded to 2 H, C and S; counted from free BuSH's C bonded to 2 H, C and S; its own record has a doubt; its sort is unchecked against measurements. Here the slab is probably too thin or too distorted, so Ta's lines may be off by 0.8 eV, which can be most of a shift, and others are less sure.", "r²SCAN": -1.75, "RPBE": -1.9, "PBEsol": -1.74}], "agreement": {"margin": 0.1, "all methods": {"on_each_member's_sign": {"agree": 2, "disagree": 0}, "on_each_pair's_order": {"agree": 1, "disagree": 0}}, "RPBE against r²SCAN": {"on_each_member's_sign": {"agree": 2, "disagree": 0}, "on_each_pair's_order": {"agree": 1, "disagree": 0}, "mean_difference": -0.14, "mean_absolute_difference_as_percent_of_the_mean_size": 7.3, "mean_absolute_difference_in_changes_between_members_as_percent_of_their_mean_size": 6.2}, "PBEsol against r²SCAN": {"on_each_member's_sign": {"agree": 2, "disagree": 0}, "on_each_pair's_order": {"agree": 1, "disagree": 0}, "mean_difference": 0.02, "mean_absolute_difference_as_percent_of_the_mean_size": 1.0, "mean_absolute_difference_in_changes_between_members_as_percent_of_their_mean_size": 6.2}}}, {"quantity": "shift from free BuSH's C bonded to 2 H and 2 C, in eV", "methods_and_checks": ["Plane-wave PAW DFT in VASP 6.6.1, as the difference of total energies with and without a core hole, corrected on a surface for the hole's periodic images. Each functional takes the same structure, which r²SCAN+rVV10 in our DFT code relaxed, mostly from a learned potential's proposal. Each element's binding energies are tied to one measured line, so the functionals' agreement on their size shows little, and it's their changes between members that test them. The runs have a frozen core, and on our test molecules r²SCAN's 2p shifts of Al, Si, P and S were on average 6 to 7% larger than all-electron PySCF's, by up to 0.6 eV, and some metals' were off by as large a share or more. A small shift whose initial- and final-state parts nearly cancel can be off by a larger one. A member with unlike atoms of an element gives the sort that its note names. Unless the quantity names an element, that atom can be of another element from one member to the next, as the one that binds comes first. Outside metals each face has its own zero, its vacuum level, so a change of binding energy between faces includes that of their potentials, and spectra wouldn't show it as it stands. Members can differ in their site and coverage, and their own records have the known errors."], "members": [{"member": "bare TiN(100)", "note": "1s of C in BuSH, bonded to 2 H and 2 C; counted from free BuSH's C bonded to 2 H and 2 C (the mean of 2 such atoms, at 290.67 eV in r²SCAN); its own record has a doubt; its sort is unchecked against measurements. With a hole in every cell the work function is under 2 eV, so the species probably draws too many electrons.", "r²SCAN": -1.4, "RPBE": -1.56, "PBEsol": -1.44}, {"member": "bare cubic TaN(100), distorted", "note": "1s of C in BuSH, bonded to 2 H and 2 C; the mean of 1 at -1.24 and 1 at -1.24 in r²SCAN; counted from free BuSH's C bonded to 2 H and 2 C (the one at 290.70 eV in r²SCAN, 1.52 and 1.53 Å from its heavy neighbours) and free BuSH's C bonded to 2 H and 2 C (the one at 290.65 eV in r²SCAN, 1.52 and 1.53 Å from its heavy neighbours); its own record has a doubt; its sort is unchecked against measurements. Here the slab is probably too thin or too distorted, so Ta's lines may be off by 0.8 eV, which can be most of a shift, and others are less sure. With a hole in every cell the work function is under 2 eV, so the species probably draws too many electrons.", "r²SCAN": -1.24, "RPBE": -1.38, "PBEsol": -1.29}], "agreement": {"margin": 0.1, "all methods": {"on_each_member's_sign": {"agree": 2, "disagree": 0}, "on_each_pair's_order": {"agree": 1, "disagree": 0}}, "RPBE against r²SCAN": {"on_each_member's_sign": {"agree": 2, "disagree": 0}, "on_each_pair's_order": {"agree": 1, "disagree": 0}, "mean_difference": -0.15, "mean_absolute_difference_as_percent_of_the_mean_size": 11.4, "mean_absolute_difference_in_changes_between_members_as_percent_of_their_mean_size": 12.5}, "PBEsol against r²SCAN": {"on_each_member's_sign": {"agree": 2, "disagree": 0}, "on_each_pair's_order": {"agree": 1, "disagree": 0}, "mean_difference": -0.045, "mean_absolute_difference_as_percent_of_the_mean_size": 3.4, "mean_absolute_difference_in_changes_between_members_as_percent_of_their_mean_size": 6.3}}}, {"quantity": "shift from free BuSH's C bonded to 3 H and C, in eV", "methods_and_checks": ["Plane-wave PAW DFT in VASP 6.6.1, as the difference of total energies with and without a core hole, corrected on a surface for the hole's periodic images. Each functional takes the same structure, which r²SCAN+rVV10 in our DFT code relaxed, mostly from a learned potential's proposal. Each element's binding energies are tied to one measured line, so the functionals' agreement on their size shows little, and it's their changes between members that test them. The runs have a frozen core, and on our test molecules r²SCAN's 2p shifts of Al, Si, P and S were on average 6 to 7% larger than all-electron PySCF's, by up to 0.6 eV, and some metals' were off by as large a share or more. A small shift whose initial- and final-state parts nearly cancel can be off by a larger one. A member with unlike atoms of an element gives the sort that its note names. Unless the quantity names an element, that atom can be of another element from one member to the next, as the one that binds comes first. Outside metals each face has its own zero, its vacuum level, so a change of binding energy between faces includes that of their potentials, and spectra wouldn't show it as it stands. Members can differ in their site and coverage, and their own records have the known errors."], "members": [{"member": "bare TiN(100)", "note": "1s of C in BuSH, bonded to 3 H and C; counted from free BuSH's C bonded to 3 H and C; its own record has a doubt; its sort is unchecked against measurements. With a hole in every cell the work function is under 2 eV, so the species probably draws too many electrons.", "r²SCAN": -1.64, "RPBE": -1.82, "PBEsol": -1.68}, {"member": "bare cubic TaN(100), distorted", "note": "1s of C in BuSH, bonded to 3 H and C; counted from free BuSH's C bonded to 3 H and C; its own record has a doubt; its sort is unchecked against measurements. Here the slab is probably too thin or too distorted, so Ta's lines may be off by 0.8 eV, which can be most of a shift, and others are less sure. With a hole in every cell the work function is under 2 eV, so the species probably draws too many electrons.", "r²SCAN": -1.38, "RPBE": -1.55, "PBEsol": -1.46}], "agreement": {"margin": 0.1, "all methods": {"on_each_member's_sign": {"agree": 2, "disagree": 0}, "on_each_pair's_order": {"agree": 1, "disagree": 0}}, "RPBE against r²SCAN": {"on_each_member's_sign": {"agree": 2, "disagree": 0}, "on_each_pair's_order": {"agree": 1, "disagree": 0}, "mean_difference": -0.175, "mean_absolute_difference_as_percent_of_the_mean_size": 11.6, "mean_absolute_difference_in_changes_between_members_as_percent_of_their_mean_size": 3.8}, "PBEsol against r²SCAN": {"on_each_member's_sign": {"agree": 2, "disagree": 0}, "on_each_pair's_order": {"agree": 1, "disagree": 0}, "mean_difference": -0.06, "mean_absolute_difference_as_percent_of_the_mean_size": 4.0, "mean_absolute_difference_in_changes_between_members_as_percent_of_their_mean_size": 15.4}}}, {"quantity": "shift from the substrate's own line, of a surface atom that the species has changed, in eV", "methods_and_checks": ["Plane-wave PAW DFT in VASP 6.6.1, as the difference of total energies with and without a core hole, corrected on a surface for the hole's periodic images. Each functional takes the same structure, which r²SCAN+rVV10 in our DFT code relaxed, mostly from a learned potential's proposal. Each element's binding energies are tied to one measured line, so the functionals' agreement on their size shows little, and it's their changes between members that test them. The runs have a frozen core, and on our test molecules r²SCAN's 2p shifts of Al, Si, P and S were on average 6 to 7% larger than all-electron PySCF's, by up to 0.6 eV, and some metals' were off by as large a share or more. A small shift whose initial- and final-state parts nearly cancel can be off by a larger one. A member with unlike atoms of an element gives the sort that its note names. Unless the quantity names an element, that atom can be of another element from one member to the next, as the one that binds comes first. Outside metals each face has its own zero, its vacuum level, so a change of binding energy between faces includes that of their potentials, and spectra wouldn't show it as it stands. Members can differ in their site and coverage, and their own records have the known errors."], "members": [{"member": "bare TiN(100)", "note": "2p3/2 of surface Ti bonded to 5 N, and to S of the species; its sort is unchecked against measurements", "r²SCAN": 0.08, "RPBE": 0.05, "PBEsol": 0.06}, {"member": "bare cubic TaN(100), distorted", "note": "4f7/2 of surface Ta bonded to 5 N, and to S of the species; its own record has a doubt; its sort is unchecked against measurements. Here the slab is probably too thin or too distorted, so Ta's lines may be off by 0.8 eV, which can be most of a shift, and others are less sure.", "r²SCAN": -0.19, "RPBE": -0.22, "PBEsol": -0.22}], "agreement": {"margin": 0.1, "all methods": {"on_each_member's_sign": {"agree": 1, "disagree": 0, "too_close_to_tell": 1}, "on_each_pair's_order": {"agree": 1, "disagree": 0}}, "RPBE against r²SCAN": {"on_each_member's_sign": {"agree": 1, "disagree": 0, "too_close_to_tell": 1}, "on_each_pair's_order": {"agree": 1, "disagree": 0}, "mean_difference": -0.03, "mean_absolute_difference_as_percent_of_the_mean_size": 22.2, "mean_absolute_difference_in_changes_between_members_as_percent_of_their_mean_size": 0.0}, "PBEsol against r²SCAN": {"on_each_member's_sign": {"agree": 1, "disagree": 0, "too_close_to_tell": 1}, "on_each_pair's_order": {"agree": 1, "disagree": 0}, "mean_difference": -0.025, "mean_absolute_difference_as_percent_of_the_mean_size": 18.5, "mean_absolute_difference_in_changes_between_members_as_percent_of_their_mean_size": 3.7}}}]}